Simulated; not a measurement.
{"film": "hydrogenated amorphous silicon, with 10% H", "guest": "Mg", "method": "Plane-wave PAW DFT in our DFT code, at Γ, in fixed periodic cells with one added atom of the guest. Many starts were proposed by a learned potential, and r²SCAN found every structure here, with a cutoff of 330 eV, coarse grids and a held total spin. Energies are single points at those structures, with a free spin and the program's search for lower electronic states, in r²SCAN, r²SCAN+rVV10 and PBEsol at 570 eV, and in HSE06 and DD-PBE0 at 510 eV. (The cutoffs are smooth, and the program's warnings quote their upper ends, 10% higher.) Another method may prefer another site, spin or path than r²SCAN's. DD-PBE0 is PBE0 with 1/ε∞ of exact exchange, here 0.09. A full shell with a wide gap was tested for a magnetic state only in r²SCAN. There is no spin–orbit coupling, and no thermal or zero-point term. A cell's highest filled and lowest empty Kohn–Sham levels are given where they lie at the guest, shifted for its images, which can put them outside the gap.", "cells": "The film is modelled by 6 periodic cells, with no surface, which were chosen from 20 for a low energy, a wide gap and few dangling bonds. First learned NEP potentials quenched them from the melt at a median rate of about 20 K/ps and a chosen density, with springs against gas molecules, and the learned PET-MAD-S 1.6 annealed those. r²SCAN, in an earlier build of our DFT code, then aged each by keeping whichever of over 100 local disturbances lowered it, and r²SCAN+rVV10 relaxed it to zero stress. This record uses 3 of them.", "check_against_measurements": "We found no measured energy of solution or charge level to check these against. Ten ions' bonds in silica, two silicate glasses and As₂Se₃ were a mean of 3.7% from those in X-ray absorption, and mostly too long, which missed our mark of 3%. The measured ions have compensating charges nearby, which these lack, and six are in a glass of another composition.", "known_errors": "Cells scatter by a median 0.14 eV, and in 10 trials another seed's first search moved the stablest energy by a mean of 0.15 eV (each about 6% of a typical one), and at worst by 0.65 eV. In cells four times as large, 9 energies at charge +1 moved by a mean of 0.02 eV (about 1%), 16 at +2 by 0.10 eV (2%), and 10 at higher charges by 0.25 eV (5%), and at worst by 0.53 eV. About a tenth of charged sites have a potential that is centred away from the guest, and can be further off. VASP's r²SCAN, at the same structures, differed from 21 energies of solution by a mean of 0.04 eV (1.5%). A search twice as hard found a site over 0.1 eV lower for 16 of 81 charges, and ended that much higher for 3. Real films have rarer and deeper sites, and other defects, than a few small cells do, and their density may differ.", "film_alone": {"atoms_in_a_cell": {"H": 12, "Si": 108}, "density_g_per_cm3": 2.16, "r²SCAN_permittivity_at_Γ_as_a_median_of_three_cells": {"static": 11.52, "optical": 11.04}, "gap_at_Γ_eV": {"r²SCAN": 1.27, "r²SCAN+rVV10": 1.26, "PBEsol": 1.04, "HSE06": 1.65, "DD-PBE0": 1.51}}, "definitions": "An energy of solution is that of moving one atom from its own crystal (hcp Mg, relaxed in each semilocal method on a dense mesh), or from the vacuum, to the lowest site found in a cell. Any electrons go to or from the middle of that method's gap. A real contact sets another Fermi level, and each eV higher adds the charge × 1 eV, so a negative energy needn't mean that the metal dissolves. A charge is the whole cell's, and needn't be the guest's oxidation state. Its images are corrected by Kumagai and Oba's scheme. Charges from 0 to +2 were tried. A learned potential relaxed over 100 starts in a cell, in its voids and its bonds, and at each charge r²SCAN relaxed the lowest few and some others. In cell 2 r²SCAN also started from low sites found there for Y. The guest replaces no atom, so a slow reaction with the film could end lower. A charge has values only if r²SCAN leaves no loose electron, hole or spin in the film in at least half of the cells, though the film's own bonds may take up or give a pair of electrons. A level under 0 or over the gap lies in a band. Two of the film's atoms count as bonded up to 0.33 Å over their covalent radii's sum, unless both are Si, Ge, B or P and they share two or more N, O or C neighbours. A bond is listed as broken or made only if their distance also changes by over 0.5 Å, and a metal's contacts with metals, Si or Ge aren't listed.", "stablest_charge_at_mid-gap": {"r²SCAN": "0", "r²SCAN+rVV10": "0", "PBEsol": "0", "HSE06": "0", "DD-PBE0": "0"}, "its_mean_energy_of_solution_eV": {"from_its_crystal": {"r²SCAN": -0.45, "r²SCAN+rVV10": -0.56, "PBEsol": -0.51}, "from_the_free_atom": {"r²SCAN": -2.16, "r²SCAN+rVV10": -2.37, "PBEsol": -2.23, "HSE06": -1.89, "DD-PBE0": -1.86}}, "mean_charge_levels_over_the_valence_edge_eV": {"r²SCAN": {"+2/0": 0.22}, "r²SCAN+rVV10": {"+2/0": 0.22}, "PBEsol": {"+2/0": 0.11}, "HSE06": {"+2/0": 0.42}, "DD-PBE0": {"+2/0": 0.35}}, "methods_agree_on": {"the_stablest_charge": true, "the_sign_from_its_crystal": true, "the_sign_from_the_free_atom": true}, "by_charge": {"0": {"mean_from_its_crystal_eV": {"r²SCAN": -0.45, "r²SCAN+rVV10": -0.56, "PBEsol": -0.51}, "mean_from_the_free_atom_eV": {"r²SCAN": -2.16, "r²SCAN+rVV10": -2.37, "PBEsol": -2.23, "HSE06": -1.89, "DD-PBE0": -1.86}, "r²SCAN_lowest_sites": {"cell 1": {"from_its_crystal_eV": -0.54, "film's_bonds_changed": {"broken": {"Si–Si": 2}, "made": {"Si–Si": 1}}, "neighbours_Å": "Si 2.62, Si 2.68, Si 2.68, Si 2.79, Si 3.02", "cell's_moment_μB": 0, "atoms_within_3.6_Å_of_the_guest_xyz": "Si 0.53 1.44 2.13; Si 0.01 -1.66 -2.09; Si -1.26 -1.78 1.55; Si -2.73 -0.10 0.58; Si -2.20 2.02 -0.48; Si -1.12 1.79 -2.54; Si 2.56 0.25 2.17"}, "cell 2": {"from_its_crystal_eV": 0.33, "film's_bonds_changed": {"broken": {"Si–Si": 1}}, "neighbours_Å": "Si 2.56, Si 2.68, Si 2.84, Si 2.85, Si 2.91, Si 2.94, Si 3.00", "cell's_moment_μB": 0, "atoms_within_3.6_Å_of_the_guest_xyz": "Si -0.45 2.22 1.20; Si 1.53 -2.15 0.50; Si 2.80 -0.16 0.42; Si 0.16 2.66 -1.00; Si -0.67 1.14 -2.59; Si 2.23 1.71 -0.86; Si -0.16 -2.78 -1.11; Si -0.80 -1.34 -2.93"}, "cell 3": {"from_its_crystal_eV": -1.13, "film's_bonds_changed": {"broken": {"Si–Si": 2}, "made": {"Si–Si": 1}}, "neighbours_Å": "Si 2.62, Si 2.66, Si 2.82", "cell's_moment_μB": 0, "atoms_within_3.6_Å_of_the_guest_xyz": "H -1.64 -0.82 1.45; Si -1.43 1.28 -1.78; Si 2.23 -0.58 -1.32; Si 0.70 0.87 2.59; Si -1.64 0.21 2.57; H -0.22 1.69 -2.60; Si 1.16 2.93 1.31"}}}, "+1": {"mean_from_its_crystal_eV": {"r²SCAN+rVV10": 0.08}, "mean_from_the_free_atom_eV": {"r²SCAN+rVV10": -1.74, "PBEsol": -1.53, "HSE06": -1.24, "DD-PBE0": -1.18}, "r²SCAN_lowest_sites": {"cell 1": {"from_its_crystal_eV": -0.23, "charge_correction_in_that_eV": 0.12, "film's_bonds_changed": {"broken": {"Si–Si": 2}, "made": {"Si–Si": 1}}, "neighbours_Å": "Si 2.64, Si 2.67, Si 2.81, Si 2.94, Si 3.00, Si 3.11", "cell's_moment_μB": 1.0, "guest's_Hirshfeld_moment_μB": 0.03, "atoms_within_3.6_Å_of_the_guest_xyz": "Si 0.54 1.26 2.26; Si 0.02 -1.82 -1.95; Si -2.71 -0.19 0.72; Si -2.20 1.92 -0.36; Si -1.42 -1.99 1.74; Si -1.10 1.62 -2.41; Si 2.58 0.10 2.31; Si 1.04 2.58 -2.13"}, "cell 2": {"from_its_crystal_eV": 0.56, "charge_correction_in_that_eV": 0.12, "film's_bonds_changed": {"broken": {"Si–Si": 1}}, "neighbours_Å": "Si 2.68, Si 2.83, Si 2.86, Si 2.87, Si 2.92", "cell's_moment_μB": 1.0, "guest's_Hirshfeld_moment_μB": 0.06, "atoms_within_3.6_Å_of_the_guest_xyz": "Si 0.49 2.50 0.85; Si 2.75 0.49 0.47; Si -2.12 -0.08 1.91; Si 2.24 -1.77 0.19; Si 0.62 -2.47 -1.43; Si 0.17 1.42 -2.88; Si -0.17 -0.59 3.28; Si 0.03 -1.03 -3.25; Si 1.04 2.97 -1.36; Si -2.48 -2.24 1.01"}, "cell 3": {"charge_correction_in_that_eV": 0.16, "film's_bonds_changed": {"broken": {"Si–Si": 5}, "made": {"Si–Si": 4}}, "neighbours_Å": "H 2.03, H 2.15, H 2.21, Si 2.69", "cell's_moment_μB": 1.0, "atoms_within_3.6_Å_of_the_guest_xyz": "H 0.02 -0.75 -1.88; H -0.25 -1.56 1.45; H -1.76 -1.18 -0.63; Si 2.23 1.49 -0.22; Si -0.23 0.30 -2.96; H -0.09 -2.82 -1.72; Si -0.60 -3.07 1.33; H -0.25 3.40 0.32; Si -1.71 1.97 -2.28; H -1.62 1.43 2.72; Si -3.28 -1.03 -0.55; H -2.56 -0.30 2.44"}}}, "+2": {"mean_from_its_crystal_eV": {"r²SCAN": 0.38, "r²SCAN+rVV10": 0.27, "PBEsol": 0.3}, "mean_from_the_free_atom_eV": {"r²SCAN": -1.33, "r²SCAN+rVV10": -1.55, "PBEsol": -1.42, "HSE06": -1.09, "DD-PBE0": -1.03}, "r²SCAN_lowest_sites": {"cell 1": {"from_its_crystal_eV": 0.17, "charge_correction_in_that_eV": 0.47, "film's_bonds_changed": "none", "neighbours_Å": "Si 2.68, Si 2.86, Si 2.88, Si 2.91, Si 3.01, Si 3.01", "cell's_moment_μB": 0, "atoms_within_3.6_Å_of_the_guest_xyz": "Si -0.57 -2.16 -1.47; Si 0.45 2.27 -1.68; Si -2.27 0.06 1.76; Si -1.71 1.29 -1.96; Si 2.45 1.67 -0.49; Si -0.27 0.92 2.86; Si 3.09 -0.33 0.64; Si -2.73 1.67 0.10; Si 1.84 -0.29 2.71"}, "cell 2": {"from_its_crystal_eV": 0.56, "charge_correction_in_that_eV": 0.51, "film's_bonds_changed": "none", "neighbours_Å": "H 1.88, H 1.95, H 1.99, Si 2.71, Si 2.77, Si 2.85, Si 2.91, Si 3.10", "cell's_moment_μB": 0}, "cell 3": {"charge_correction_in_that_eV": 0.53, "film's_bonds_changed": {"broken": {"Si–Si": 4}, "made": {"Si–Si": 4}}, "neighbours_Å": "H 2.02, H 2.10, H 2.15, Si 2.71", "cell's_moment_μB": 0, "atoms_within_3.6_Å_of_the_guest_xyz": "H 0.08 -0.68 -1.89; H -0.21 -1.50 1.45; H -1.73 -1.11 -0.64; Si 2.21 1.55 -0.26; Si -0.21 0.37 -2.95; H -0.06 -2.76 -1.73; Si -0.56 -3.02 1.32; Si -3.26 -0.97 -0.55; H -0.25 3.43 0.35; H -1.58 1.49 2.72; Si -1.70 2.03 -2.25; H -2.51 -0.23 2.44"}}}}, "doubts": ["Some of these results are doubtful; see the notes after them."], "notes_on_the_results": {"doubts": ["No lower charge than the stablest was tried.", "At charge +1 in cell 3, in PBEsol, an electron lies in the film, away from the guest.", "At charge +1 in cell 3, in r²SCAN, r²SCAN+rVV10, HSE06 and DD-PBE0, much of the spin lies in the film, away from the guest.", "At charge +1 in cell 3, the film ends 1.07 eV lower in r²SCAN once the guest is taken out again, and that gain isn't counted.", "At charge +1, the cells' sites rank quite differently in PBEsol than in r²SCAN, so the mean there is probably too high, and its levels unsure.", "At charge +2 in cell 3, the film ends 1.07 eV lower in r²SCAN once the guest is taken out again, and that gain isn't counted."]}, "run_times": ["the guest's starting places, by geometry alone, 3 runs: 10 to 11 s each on 4 vCPUs (AMD EPYC).", "relaxations with a learned potential, and not DFT, 18 runs (121 atoms): 3 to 17 s each on one shared H100.", "relaxations at each charge, in r²SCAN at the searches' cutoff, in our DFT code, 3 runs (121 atoms): 2,266 to 2,663 s each on 8 vCPUs (AMD EPYC, Intel Xeon).", "single points in r²SCAN, then r²SCAN+rVV10, then PBEsol, with the search for lower states, in our DFT code, 12 runs (120 to 121 atoms): 88 to 488 s each on 8 vCPUs (AMD EPYC, Intel Xeon).", "single points in HSE06, then DD-PBE0, with the search for lower states, in our DFT code, 3 runs (120 atoms): 24 to 35 s each on one H200.", "relaxations of the film with the guest taken out, in r²SCAN at the searches' cutoff, in our DFT code, 3 runs (120 atoms): 1,661 to 2,790 s each on 4 vCPUs (Intel Xeon).", "single points in r²SCAN, with the search for lower states, in our DFT code, 2 runs (120 atoms): 527 to 702 s each on 8 vCPUs (Intel Xeon).", "single points in HSE06, then DD-PBE0, with the search for lower states, in our DFT code, 9 runs (121 atoms): 23 to 44 s each on one H100.", "relaxations at each charge, in r²SCAN at the searches' cutoff, in our DFT code, 3 runs (121 atoms): 188 to 331 s each on 4 vCPUs (AMD EPYC 9755).", "the free atom in r²SCAN, in our DFT code (1 atoms): 39 s on 8 vCPUs (AMD EPYC).", "the free atom in r²SCAN+rVV10, in our DFT code (1 atoms): 51 s on 8 vCPUs (AMD EPYC).", "the free atom in PBEsol, in our DFT code (1 atoms): 7 s on 8 vCPUs (AMD EPYC).", "the free atom in HSE06, in our DFT code (1 atoms): 27 s on 8 vCPUs (AMD EPYC).", "the free atom in DD-PBE0, in our DFT code (1 atoms): 40 s on 8 vCPUs (Intel Xeon).", "the guest's own crystal, relaxed in r²SCAN, in our DFT code (2 atoms): 18 s on 8 vCPUs (AMD EPYC).", "the guest's own crystal, relaxed in r²SCAN+rVV10, in our DFT code (2 atoms): 13 s on 8 vCPUs (AMD EPYC).", "the guest's own crystal, relaxed in PBEsol, in our DFT code (2 atoms): 9 s on 8 vCPUs (AMD EPYC)."]}